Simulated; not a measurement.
{"formula": "MgCoMnF6", "space_group": "P-31c", "property": "effective masses", "method": {"name": "r²SCAN+U without spin–orbit coupling or phonons, as the bare bands' conductivity masses, averaged over each edge's carriers at 300 K", "program": "The DFT code and BoltzTraP2 26.3.1"}, "notes": ["A carrier's mass is the harmonic mean over directions.", "The distance to the next band is the least at one k-point, among the states within 0.1 eV of the edge.", "A density-of-states mass is that of one band with both spins which would hold as many carriers.", "The moments are held in their order, which a real crystal may have lost at 300 K. Another order, even of nearly the same energy, can halve or double a heavy mass.", "Values are capped at 50 mₑ. A heavier mass is only rough, and the interpolation's noise can make it far too light.", "These masses can depend strongly on the U, and with the same U two codes differed by a quarter in one of our tests. Real carriers in such a crystal may hop as small polarons, which are left out.", "The remaining notes are on the crystal's structure and ground state.", "In our tests on five chlorides and bromides, the gap in r²SCAN with a U was up to 1.5 eV too narrow. We have tested no fluoride, whose gap may be several eV too narrow.", "r²SCAN+U can choose the wrong magnetic order, or give one to a crystal that really has none."], "caution": "Some of these results are doubtful; see the notes after them.", "values": {"electron_mass_mₑ": "over 50", "electron_masses_by_direction_mₑ": {"in the ab plane": "over 50", "along c": "over 50"}, "electron_density_of_states_mass_mₑ": 25, "effective_density_of_conduction_states_at_300_K_per_cm3": 3e+21, "conduction_bottom_at": "Γ", "distance_to_the_next_conduction_band_of_its_spin_eV": 0.0, "distance_to_the_conduction_bottom_of_the_other_spin_eV": 0.82, "hole_mass_mₑ": 6.3, "hole_masses_by_direction_mₑ": {"in the ab plane": 11, "along c": 3.4}, "hole_density_of_states_mass_mₑ": 9.6, "effective_density_of_valence_states_at_300_K_per_cm3": 7.5e+20, "valence_top_at": "M", "distance_to_the_next_valence_band_of_its_spin_eV": 0.0, "distance_to_the_valence_top_of_the_other_spin_eV": 1.38}, "structure": {"cell": {"a": 5.193, "c": 9.076}, "sites": [["Mg", "2c", "1/3", "2/3", 0.25], ["Co", "2d", "2/3", "1/3", 0.25], ["Mn", "2b", 0, 0, 0], ["F", "12i", 0.0088, 0.3459, 0.1331]], "relaxed_in": "r²SCAN+U (U = 2.3 eV on Co and 1.7 eV on Mn)", "starting_structure": "a calculated one from the Alexandria database"}, "ground_state": {"method": "r²SCAN+U", "program": "dft", "energy_above_hull_meV_per_atom": 19, "magnetic_order": "ferrimagnetic"}, "notes_on_the_results": {"notes": ["Electrons, whose edge lies at Γ: 360 mₑ in the ab plane and 190 along c, with a harmonic mean of 270. Their density-of-states mass, that of one band with both spins which would hold as many carriers as all their valleys do, is 24.5 mₑ. At the edge's own wavevector, the next band of its spin lies 0.04 eV higher. Among the states within 0.1 eV of the edge, that vertical distance falls to zero. The other spin's edge lies about 0.82 eV higher."], "on_the_method": {"known_error": "We have no test on magnets or on bands as narrow as its electrons' and holes', whose masses depend strongly on the functional and the U, and whose real carriers often hop as small polarons."}}, "run_times": {"this_property": ["r²SCAN+U single point with band energies, 5 runs (18 atoms, 196 k-points, spin-polarised): from 11 s (bands at 40 k-points) to 55 s (bands at 320 k-points) on 16 vCPUs (AMD EPYC), summing to 2.6 min.", "BoltzTraP2, band interpolation and Boltzmann transport (18 atoms, 7 bands, 386 irreducible k-points): 8 s on 4 vCPUs (AMD EPYC).", "Together these used 42 vCPU-minutes."]}}